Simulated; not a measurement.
{"formula": "CsNdP4O12", "space_group": "P2_1/c", "property": "relaxed structure and formation energy", "method": {"name": "r²SCAN", "program": "our DFT code", "known_error": "On compounds of trivalent lanthanides with 4f in the core in our tests, it missed measured volumes by 1.5% and five formation enthalpies by 0.1 eV per atom on average. Its competing phases and elements may have used any of our builds. Put on one zero, their energies agreed within 0.13 meV per atom in nine of ten, but about one magnetic run in fifty ended in another state."}, "notes": ["A learned potential took the relaxation's first steps, and DFT finished it. No distortion of lower symmetry was looked for, except any that an order of spins or orbitals brings, so the crystal may be unstable against one.", "The hull is built from a list of measured and predicted phases of these elements, in the same method. Most of those were relaxed by a learned potential and then loosely by DFT, which in a few left the potential's cell as it was.", "A label such as P1 counts that element's sites, in the structure's order.", "The formation energy is relative to bcc Cs, double hcp Nd, black P (measured enthalpies usually start from red P or else from white P, which lies higher) and O₂ molecules.", "Nd is calculated as trivalent, with its 4f electrons held in the core, so their moment and levels are left out. Its PAW file is pslibrary's, regenerated with an added f projector that was set by agreement with VASP.", "Holding 4f in the core leaves false steps in formation energy from one lanthanide to the next. In our tests against measurement, and relative to La₂O₃, the sesquioxides in plain r²SCAN are bound too weakly by 0.4 eV for each Pr, 0.25 for Nd and 0.1 for Sm, and too strongly by up to 0.1 for Tb to Er and 0.2 for Tm. Gd's and Lu's, with 4f in the valence, are 0.15 and 0.2 too weak on that scale. The steps are smaller in alloys. The energy above the hull mostly cancels these steps. A frozen 4f shell overstates the lanthanides' contraction. In our r²SCAN tests against measured cells, insulators' volumes were typically 2% too large with Pr or Nd and 1 to 2% too small with Dy to Tm, against 0.5% too large with Y, La or Lu.", "The gap in r²SCAN is usually too narrow, but the 4f levels that are left out, above all Pr's and Tb's, can really lie inside a wide gap, and make the real one narrower still."], "values": {"formation_energy_eV_per_atom": -2.665, "energy_above_hull_meV_per_atom": 0, "band_gap_eV": 6.4, "gap_is_direct": true, "least_direct_gap_eV": 6.4, "density_g_per_cm3": 3.83, "volume_Å3_per_atom": 14.29, "magnetic_order_without_4f_moments": "none", "dimensions_of_bonding": 3, "is_polar": false, "nearest_neighbours_Å": {"P–O": 1.48, "Nd–O": 2.39, "Cs–O": 3.08}, "neighbours": {"Cs": "14 O at 3.08 to 3.99 Å [1 more O at 4.23 Å]", "Nd": "8 O at 2.39 to 2.51 Å [NdO₈ square antiprism]", "P1, P2, P3 and P4": "4 O at 1.48 to 1.61 Å", "O1": "2 P at 1.61 Å (125° apart)", "O2 and O4": "1 P at 1.49 Å, 1 Nd at 2.49 to 2.51 Å and 2 Cs (1 at 3.12 to 3.48 and 1 at 3.77 to 3.99 Å)", "O3, O9, O10, O11 and O12": "1 P at 1.48 to 1.49 Å, 1 Nd at 2.41 to 2.47 Å and 1 Cs at 3.08 to 3.38 Å", "O5, O6 and O7": "2 P at 1.60 to 1.61 Å (129 to 135° apart) and 1 Cs at 3.29 to 3.55 Å", "O8": "1 P at 1.49 Å and 1 Nd at 2.39 Å"}, "shortest_distances_of_other_pairs_Å": {"Cs–P": 3.63}, "lowest_mixture_of_other_formulas": [{"formula": "NdP3O9", "space_group": "C222_1", "share_of_atoms": 0.722, "formation_energy_eV_per_atom": -2.713, "structure_is_from": "the Materials Project"}, {"formula": "CsPO3", "space_group": "P2_1/c", "share_of_atoms": 0.278, "formation_energy_eV_per_atom": -2.452, "structure_is_from": "the Materials Project"}], "energy_above_that_mixture_meV_per_atom": -25}, "measured": ["Measured at an unlisted temperature: a = 10.448 Å, b = 9.039 Å, c = 12.998 Å and β = 124.01° (Izvestiya Akademii Nauk SSSR, Neorganicheskie Materialy 17, 116, 1981; COD 1541197). The relaxed volume is 1.1% larger. In the measured cell, the relaxed fractional coordinates put every atom within 0.05 Å of its measured place.", "Measured: volume 14.13 Å³/atom (diffraction)."], "structure": {"cell": {"a": 10.494, "b": 9.077, "c": 13.041, "beta": 124.07}, "sites": [["Cs", "4e", 0.2259, 0.0644, 0.0406], ["Nd", "4e", 0.317, 0.7264, 0.8184], ["P", "4e", 0.0317, 0.0294, 0.2848], ["P", "4e", 0.1992, 0.6029, 0.0254], ["P", "4e", 0.3246, 0.1751, 0.3642], ["P", "4e", 0.3846, 0.0945, 0.741], ["O", "4e", 0.0443, 0.5401, 0.9038], ["O", "4e", 0.0754, 0.5809, 0.7246], ["O", "4e", 0.123, 0.5975, 0.2943], ["O", "4e", 0.1609, 0.7055, 0.0936], ["O", "4e", 0.1596, 0.1579, 0.3451], ["O", "4e", 0.2649, 0.0505, 0.5993], ["O", "4e", 0.2767, 0.2063, 0.756], ["O", "4e", 0.3002, 0.6577, 0.9873], ["O", "4e", 0.3693, 0.0364, 0.3315], ["O", "4e", 0.4224, 0.5356, 0.3227], ["O", "4e", 0.4275, 0.2453, 0.4872], ["O", "4e", 0.4868, 0.6794, 0.7473]], "relaxed_in": "r²SCAN", "before_relaxation": {"source": "a measured one from the Crystallography Open Database", "space_group": "P2_1/c", "cell": {"a": 10.448, "b": 9.039, "c": 12.998, "beta": 124.01}, "sites": [["Cs", "4e", 0.2228, 0.0657, 0.0399], ["Nd", "4e", 0.3175, 0.7261, 0.8188], ["P", "4e", 0.0308, 0.0293, 0.2844], ["P", "4e", 0.1981, 0.6038, 0.0247], ["P", "4e", 0.3238, 0.1755, 0.3643], ["P", "4e", 0.3841, 0.0941, 0.7406], ["O", "4e", 0.0421, 0.5396, 0.9034], ["O", "4e", 0.0746, 0.5809, 0.7229], ["O", "4e", 0.1234, 0.5967, 0.2949], ["O", "4e", 0.1588, 0.7064, 0.095], ["O", "4e", 0.1601, 0.1597, 0.3469], ["O", "4e", 0.2688, 0.0493, 0.6031], ["O", "4e", 0.2738, 0.2058, 0.7537], ["O", "4e", 0.3003, 0.6579, 0.9864], ["O", "4e", 0.3702, 0.0354, 0.3328], ["O", "4e", 0.4251, 0.5371, 0.3226], ["O", "4e", 0.4272, 0.2462, 0.4881], ["O", "4e", 0.4877, 0.6792, 0.7483]]}}, "notes_on_the_results": {"notes": ["Through its 8 O, Nd shares corners with 8 P. Through its 4 O, each P shares corners with 2 Nd and 2 P (P–O–P 125 to 135°). That count leaves out Cs.", "Another structure of this formula, one from the Materials Project in space group P2_1, lies 7 meV per atom above the crystal.", "The relaxed crystal is itself among the listed phases, one from the Materials Project, and the Materials Project or the COD lists a sample in its space group.", "No moments survive from a start with parallel spins.", "The band gap is direct, at Γ. The valence bands are as high at a point near k = (0.13, 0.06, 0.38), to within 0.01 eV. Here k is in the reciprocal axes of the conventional cell."]}, "run_times": {"relaxation_and_ground_state": ["The learned potential PET-OMat, first guess at the structure, which DFT may not use (72 atoms): 36 s on 4 vCPUs (AMD EPYC).", "Our DFT code, r²SCAN single point, 2 runs (72 atoms): 37 s (36 k-points) and 41 s (12 k-points, spin-polarised) on 16 vCPUs (Intel Xeon).", "Our DFT code, r²SCAN relaxation (72 atoms, 12 k-points, 8 steps): 21 s on 16 vCPUs (AMD EPYC).", "Our DFT code, r²SCAN single point with band energies, 2 runs (72 atoms, 12 k-points): 21 s (bands at 20 k-points) and 38 s (bands at 50 k-points) on 16 vCPUs (AMD EPYC).", "Together these used 45 vCPU-minutes."]}}